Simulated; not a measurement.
{"series": "Guests in C49 TiSi₂, on the Ti site", "what_changes": "the guest", "about": "These values are gathered from the members' own records, and the series may have further members that aren't given here. A pair of members is compared in the methods that have both. The methods disagree on it if two put it in opposite orders, each by more than any stated margin, and it's otherwise too close to tell if one is within that margin. Signs are counted likewise. A percentage is null where the mean size is within the margin. Agreement between methods doesn't show that they're right.", "quantities": [{"quantity": "the solution energy from the guest's element, with the replaced atom going to its own pure element, in eV", "methods_and_checks": ["Calculated in the DFT code at 0 K, at r²SCAN's structures, which began from a learned potential's search. The other methods are single points. These solution energies haven't been checked against measurements."], "agreement": {"margin": 0.05, "all methods": {"on_each_pair's_order": {"agree": 670, "disagree": 14, "too_close_to_tell": 19}}, "PBEsol against r²SCAN": {"on_each_pair's_order": {"agree": 680, "disagree": 7, "too_close_to_tell": 16}, "mean_difference": -0.126, "mean_absolute_difference_as_percent_of_the_mean_size": 4.7}, "RPBE against r²SCAN": {"on_each_pair's_order": {"agree": 679, "disagree": 4, "too_close_to_tell": 20}, "mean_difference": -0.326, "mean_absolute_difference_as_percent_of_the_mean_size": 10.5}, "optB86b-vdW against r²SCAN": {"on_each_pair's_order": {"agree": 681, "disagree": 5, "too_close_to_tell": 17}, "mean_difference": -0.226, "mean_absolute_difference_as_percent_of_the_mean_size": 7.5}}}, {"quantity": "the migration barrier of the guest and a vacancy as a pair, along the easiest direction, in eV"}, {"quantity": "the activation energy at a fixed concentration of vacancies, in eV", "methods_and_checks": ["Calculated in the DFT code at 0 K, at r²SCAN's structures, which began from a learned potential's search. The other methods are single points. In compounds, activation energies were on average 51% off the measured ones, and 9 of 10 were too high. That misses our mark for the values."]}, {"quantity": "the binding energy of the lowest pair of the guest and a vacancy, positive where they attract, in eV"}]}